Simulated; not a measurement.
{"formula": "TiTa3O6", "space_group": "R-3", "property": "infrared spectrum", "method": {"name": "r²SCAN+U (U = 1.4 eV on Ti), from the harmonic vibrations at Γ and the Born charges", "program": "dft", "known_error": "In our tests of r²SCAN on 200 measured infrared and Raman lines of 41 crystals, half of the frequencies were within 1.6% and nine in ten within 7%, soft ones worst, but no intensity was compared with a measurement."}, "notes": ["By symmetry, the optical modes are 10Ag + 10Eg, seen in Raman spectra alone; and 9Au + 9Eu, seen in infrared spectra alone.", "Only a few kinds of bond are examined in naming a mode's motion, so it may also stretch others.", "The lines are at their harmonic, transverse frequencies. Stability away from Γ wasn't calculated. Intensities are areas, averaged over directions and for a mole of the formula as it's written. A relative one has the largest as 100, and is null where symmetry forbids the line. Brackets give the direction of the field that is absorbed. Only the main shares of the kinetic energy are given.", "The values leave out spin–orbit coupling.", "The remaining notes are on the crystal's structure and ground state.", "In our tests on oxides, the gap in r²SCAN with a U missed measured ones by 0.5 eV on average, and was about as often too wide as too narrow."], "values": {"infrared_active_lines": 18, "strongest_line_cm-1": 650, "its_intensity_km_per_mol": 5179, "total_intensity_km_per_mol": 14500, "highest_polar_longitudinal_frequency_cm-1": 752, "lines": [{"frequency_cm-1": 112, "symmetry": "Ag", "relative_intensity": null, "raman_active": true, "kinetic_energy": "Ta 86%"}, {"frequency_cm-1": 125, "symmetry": "Eg", "relative_intensity": null, "raman_active": true, "kinetic_energy": "Ta 87%"}, {"frequency_cm-1": 156, "symmetry": "Eu (⊥ c)", "relative_intensity": 8, "raman_active": false, "kinetic_energy": "Ta 80%"}, {"frequency_cm-1": 156, "symmetry": "Eg", "relative_intensity": null, "raman_active": true, "kinetic_energy": "Ta 87%"}, {"frequency_cm-1": 164, "symmetry": "Au (∥ c)", "relative_intensity": 0, "raman_active": false, "kinetic_energy": "Ta 92%"}, {"frequency_cm-1": 167, "symmetry": "Ag", "relative_intensity": null, "raman_active": true, "kinetic_energy": "Ta 64%, Ti 24%"}, {"frequency_cm-1": 197, "symmetry": "Eg", "relative_intensity": null, "raman_active": true, "kinetic_energy": "Ta 83%"}, {"frequency_cm-1": 211, "symmetry": "Au (∥ c)", "relative_intensity": 0, "raman_active": false, "kinetic_energy": "Ta 91%"}, {"frequency_cm-1": 218, "symmetry": "Eu (⊥ c)", "relative_intensity": 7, "raman_active": false, "kinetic_energy": "Ta 86%"}, {"frequency_cm-1": 234, "symmetry": "Ag", "relative_intensity": null, "raman_active": true, "kinetic_energy": "O 55%, Ta 39%"}, {"frequency_cm-1": 238, "symmetry": "Ag", "relative_intensity": null, "raman_active": true, "kinetic_energy": "Ta 61%, O 31%"}, {"frequency_cm-1": 257, "symmetry": "Au (∥ c)", "relative_intensity": 0, "raman_active": false, "kinetic_energy": "O 58%, Ti 23%, Ta 19%"}, {"frequency_cm-1": 257, "symmetry": "Eu (⊥ c)", "relative_intensity": 7, "raman_active": false, "kinetic_energy": "O 91%"}, {"frequency_cm-1": 261, "symmetry": "Eg", "relative_intensity": null, "raman_active": true, "kinetic_energy": "O 55%, Ti 24%, Ta 21%"}, {"frequency_cm-1": 278, "symmetry": "Eu (⊥ c)", "relative_intensity": 17, "raman_active": false, "kinetic_energy": "Ti 49%, Ta 29%, O 22%"}, {"frequency_cm-1": 303, "symmetry": "Eg", "relative_intensity": null, "raman_active": true, "kinetic_energy": "O 61%, Ti 31%"}, {"frequency_cm-1": 318, "symmetry": "Ag", "relative_intensity": null, "raman_active": true, "kinetic_energy": "Ti 39%, Ta 36%, O 24%"}, {"frequency_cm-1": 329, "symmetry": "Au (∥ c)", "relative_intensity": 2, "raman_active": false, "kinetic_energy": "O 53%, Ti 42%"}, {"frequency_cm-1": 337, "symmetry": "Eu (⊥ c)", "relative_intensity": 17, "raman_active": false, "kinetic_energy": "O 91%"}, {"frequency_cm-1": 346, "symmetry": "Eg", "relative_intensity": null, "raman_active": true, "kinetic_energy": "O 96%", "motion": "stretches Ti–O"}, {"frequency_cm-1": 372, "symmetry": "Au (∥ c)", "relative_intensity": 6, "raman_active": false, "kinetic_energy": "O 96%"}, {"frequency_cm-1": 388, "symmetry": "Ag", "relative_intensity": null, "raman_active": true, "kinetic_energy": "O 96%", "motion": "stretches Ti–O"}, {"frequency_cm-1": 419, "symmetry": "Au (∥ c)", "relative_intensity": 22, "raman_active": false, "kinetic_energy": "O 89%", "motion": "stretches Ti–O"}, {"frequency_cm-1": 425, "symmetry": "Eg", "relative_intensity": null, "raman_active": true, "kinetic_energy": "O 91%"}, {"frequency_cm-1": 429, "symmetry": "Ag", "relative_intensity": null, "raman_active": true, "kinetic_energy": "O 89%"}, {"frequency_cm-1": 430, "symmetry": "Eu (⊥ c)", "relative_intensity": 14, "raman_active": false, "kinetic_energy": "O 84%"}, {"frequency_cm-1": 450, "symmetry": "Eu (⊥ c)", "relative_intensity": 14, "raman_active": false, "kinetic_energy": "O 94%"}, {"frequency_cm-1": 462, "symmetry": "Au (∥ c)", "relative_intensity": 4, "raman_active": false, "kinetic_energy": "O 90%"}, {"frequency_cm-1": 468, "symmetry": "Eg", "relative_intensity": null, "raman_active": true, "kinetic_energy": "O 87%"}, {"frequency_cm-1": 473, "symmetry": "Ag", "relative_intensity": null, "raman_active": true, "kinetic_energy": "O 82%"}, {"frequency_cm-1": 567, "symmetry": "Ag", "relative_intensity": null, "raman_active": true, "kinetic_energy": "O 99%"}, {"frequency_cm-1": 567, "symmetry": "Eu (⊥ c)", "relative_intensity": 28, "raman_active": false, "kinetic_energy": "O 98%"}, {"frequency_cm-1": 589, "symmetry": "Au (∥ c)", "relative_intensity": 32, "raman_active": false, "kinetic_energy": "O 98%"}, {"frequency_cm-1": 591, "symmetry": "Eg", "relative_intensity": null, "raman_active": true, "kinetic_energy": "O 99%"}, {"frequency_cm-1": 646, "symmetry": "Eg", "relative_intensity": null, "raman_active": true, "kinetic_energy": "O 93%", "motion": "stretches Ti–O"}, {"frequency_cm-1": 650, "symmetry": "Eu (⊥ c)", "relative_intensity": 100, "raman_active": false, "kinetic_energy": "O 93%", "motion": "stretches Ti–O"}, {"frequency_cm-1": 718, "symmetry": "Au (∥ c)", "relative_intensity": 1, "raman_active": false, "kinetic_energy": "O 99%", "motion": "stretches Ti–O"}, {"frequency_cm-1": 730, "symmetry": "Ag", "relative_intensity": null, "raman_active": true, "kinetic_energy": "O 99%", "motion": "stretches Ti–O"}]}, "structure": {"cell": {"a": 7.911, "c": 14.429}, "sites": [["Ti", "6c", 0, 0, 0.2255], ["Ta", "18f", 0.0223, 0.2162, 0.4226], ["O", "18f", 0.0271, 0.2079, 0.6737], ["O", "18f", 0.0752, 0.2376, 0.1657]], "relaxed_in": "r²SCAN+U (U = 1.4 eV on Ti)", "starting_structure": "a guess, made by putting other elements into another crystal's structure, and relaxing or resizing it with learned potentials"}, "ground_state": {"method": "r²SCAN+U", "program": "dft", "energy_above_hull_meV_per_atom": 10, "magnetic_order": "none"}, "notes_on_the_results": {"notes": ["The Born charges, as means over directions and each element's atoms, are 6.91 for Ti, 2.90 for Ta and −2.60 for O. A line's dipole needn't follow from the mean Born charges, since their principal values run from 4.52 to 8.11 for Ti, from 1.60 to 3.92 for Ta and from −5.61 to −0.75 for O."]}, "run_times": {"this_property": ["r²SCAN+U DFPT Γ-point phonons, permittivity and Born charges with their ground state (20 atoms, 80 k-points, further k-points of its own for the field's response): 2.8 min on 16 vCPUs (Intel Xeon)."]}}